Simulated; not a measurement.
{"formula": "GdPt2", "space_group": "Fd-3m", "property": "relaxed structure and ground state", "method": {"name": "BLYP", "program": "dft", "in_general": "The crystal is relaxed with density functional theory in a plane-wave PAW code, using BLYP, a GGA functional, with spin. DFT starts from a learned potential's guess (PET-MAD or PET-OMat) where that lies near the starting structure, and from the starting structure too where the guess goes far. A few collinear magnetic orders are tried wherever a moment survives, and the relaxation keeps the starting symmetry unless such an order lowers it. All this is at 0 K, for perfectly ordered crystals, without zero-point energy, spin–orbit coupling, a Hubbard U or long-range dispersion forces."}, "caution": "Some of these results are doubtful; see the notes after them.", "structure": {"origin_choice": 2, "cell": {"a": 7.868}, "sites": [["Gd", "8a", 0.125, 0.125, 0.125], ["Pt", "16d", 0.5, 0.5, 0.5]], "relaxed_in": "BLYP", "starting_structure": "a measured one from the Crystallography Open Database", "before_relaxation": {"space_group": "Fd-3m", "origin_choice": 2, "cell": {"a": 7.634}, "sites": [["Gd", "8a", 0.125, 0.125, 0.125], ["Pt", "16d", 0.5, 0.5, 0.5]]}}, "values": {"volume_Å3_per_atom": 20.3, "density_g_per_cm3": 14.93, "formation_energy_eV_per_atom": -1.145, "band_gap_eV": 0.0, "magnetic_order": "antiferromagnetic", "net_spin_moment_μB_per_formula_unit": 0.0, "largest_atomic_spin_moment_μB": 6.89}, "measured": ["Measured at an unlisted temperature: a = 7.634 Å (Journal of Physics F 6, 1125, 1976; COD 1522996). The relaxed volume is 9.5% larger."], "notes_on_the_results": {"notes": ["Relaxed GdPt₂: space group Fd-3m, 6 atoms in the primitive cell, 20.30 Å³ per atom, 14.93 g/cm³", "Neighbours: Gd has 12 Pt at 3.26 Å and 4 Gd at 3.41 Å. Pt has 6 Pt at 2.78 Å and 6 Gd at 3.26 Å [icosahedron].", "Formation energy: −1.145 eV per atom, from hcp Gd (space group P6_3/mmc, antiferromagnetic in BLYP, unlike the real metal) and fcc Pt (space group Fm-3m).", "Magnetism: undecided, since the lowest states are too close to rank with confidence. One has a net moment of 7.0 μB per formula unit, and the results here are for another, which is antiferromagnetic, with no net moment. Spins are opposed in all of the Gd–Gd pairs at 3.41 Å. The spins form alternating (100) layers, 2.0 Å apart. The moments within atomic spheres, whose radii are about 0.4 of each atom's shortest bond and so grow with it, are Gd ±6.89 μB.", "This is the lowest state found from five collinear starts. On the structure relaxed from parallel spins, rougher runs with fewer k-points give the states these energies in meV per Gd, by the share of Gd–Gd pairs that are opposed: 3/4 at 3.41 Å, −3.7; this order (all at 3.41 Å), −3.6; 1/4 at 3.41 Å, −1.2; half at 3.41 Å, −1.1; parallel, 0. With the full k-points, and relaxed only where that promised a gain, this state lies 0.7 meV per Gd below parallel spins. This order promised next to none, so its structure is the one to which the parallel start relaxed. The order that is lowest in the list has no final run to set against this one, so the pattern of the opposed spins is in doubt.", "Band gap (BLYP): none, so it is a metal. The density of states at the Fermi level, averaged over about 0.1 eV, is 0.56 per eV per atom."], "on_the_method": {"caveats": ["This order promised next to none, so its structure is the one to which the parallel start relaxed. The order that is lowest in the list has no final run to set against this one, so the pattern of the opposed spins is in doubt."]}}, "run_times": {"this_calculation": ["BLYP single point, 10 runs (spin-polarised): from 5 s (6 atoms, 7×7×7 k-mesh, light settings) to 34 s (12 atoms, 216 k-points, light settings) on 4 vCPUs, summing to 2.5 min.", "BLYP relaxation (6 atoms, 7×7×7 k-mesh, spin-polarised, 5 steps): 14 s on 4 vCPUs (Intel Xeon).", "BLYP single point with band energies (6 atoms, 9×9×9 k-mesh, bands at 72 k-points, spin-polarised): 35 s on 4 vCPUs (Intel Xeon).", "Together these used 13 vCPU-minutes."]}}